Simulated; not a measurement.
{"reaction": "MoF5(OEt) → MoF5 + OEt", "what": "Loss of OEt from ethoxopentafluoromolybdenum as a radical, in the gas", "ligands": {"OEt": "ethoxo"}, "about": "Each species is calculated as one uncharged molecule in vacuum, in its lowest form found, whatever its form in a real solid, liquid or vapour. Molecules are chosen to fill series, and some have never been made.", "series": ["Loss of X from MoF5X as a radical, in the gas", "Loss of OEt from Mo(OEt)Z5 as a radical, in the gas"], "method": {"program": "The DFT code, in Gaussian basis sets, with all electrons and scalar relativity (X2C).", "structures": "Shapes, conformers and spins were searched with the learned potential OrbMol-v2. The lowest few of each spin were then relaxed in PBE0-D3(BJ), which also gave the harmonic vibrations. That used x2c-TZVPPall on C and H, and the energies' basis on other atoms.", "energies": "Single points on those structures, each with a search for lower electronic states, in x2c-TZVPPall (quadruple zeta from K on) with added diffuse functions, and with no counterpoise correction. Open shells are unrestricted, and so is a singlet where that lowers it. Each species has the spin that is lowest in ωB97M-V, which is the main method. ωB97M(2) is a double hybrid. Its second-order term can fail badly for a partly filled d shell, above all in the first row.", "CCSD(T)": "On restricted Hartree–Fock orbitals, in x2c-TZVPPall, plus MP2's change on going to x2c-QZVPPall with added diffuse functions. Hf to Hg instead have cc-pwCVTZ-PP and cc-pwCVQZ-PP, with core potentials. The valence is correlated, with any shells just under it, and the rest is frozen. It isn't extrapolated to a complete basis.", "thermal_terms": "An ideal gas at 1 bar, of rigid rotors with PBE0-D3(BJ)'s unscaled harmonic vibrations. The entropy of modes under about 100 cm⁻¹ is damped by Grimme's formula. Only one conformer counts, so entropies and free energies of floppy molecules are rough. All the methods share these terms, and the spin–orbit shift.", "charges_and_bond_orders": "Intrinsic charges and spin populations come from the DFT code's own form of intrinsic atomic orbitals, and bond orders are Wiberg–Mayer indices in similar orbitals.", "spin_orbit_coupling": "Its shift is that of self-consistent two-component PBE0, in a triple-zeta basis with spin–orbit core potentials on heavy atoms. A light degenerate radical has its first-order lowering instead, and a free F, Cl or Br atom has its hydride's shift plus that lowering (an atom's from the DFT code's built-in PBE atom)."}, "check_against_measurements": "This reaction counts as unchecked, as the check had too few cases like it. On 30 measured transition metals' bond enthalpies (nearly all to F, Cl or methyl, and none of them to Zr or Hf), ωB97M-V is off by a mean of 18 kJ/mol (4.8%), and passes the marks that were set beforehand.", "check_of_the_search": "Of 139 random reactions that were searched again, with 2.5 times the effort and other random starts, 0 of 263 species and 2 of 32 saddles came out over 4 kJ/mol lower. The largest fall in a barrier was 41 kJ/mol (13%). The reaction enthalpies moved by a mean of 0.1 kJ/mol (0.04%). That leaves out 1 whose repeat hadn't ended.", "doubts": ["Some of these results are doubtful; see the notes after them."], "products_less_reactants": {"enthalpy_at_298_K_kJ_per_mol": {"ωB97M-V": 244.2, "PBE0-D3(BJ)": 253.0, "r²SCAN-D4": 291.1, "ωB97M(2)": 278.2, "CCSD(T)": 275.9}, "agreement": "The 5 values agree on its sign. They span 47 kJ/mol, or 19% of ωB97M-V's.", "its_parts_kJ_per_mol": {"ωB97M-V electronic energy": 261.3, "spin–orbit shift": -1.3, "PBE0-D3(BJ) zero-point energy": -19.6, "heating to 298 K": 3.7}, "PBE0-D3(BJ)_entropy_at_298_K_J_per_mol_K": 198, "ωB97M-V_Gibbs_energy_at_1_bar_kJ_per_mol": {"298 K": 185, "500 K": 144, "700 K": 104}, "D3(BJ)_dispersion's_part_of_PBE0's_value_kJ_per_mol": 11.2}, "the_broken_bond_in_PBE0-D3(BJ)": {"ligand": "OEt", "distances_Å": {"Mo–O": 1.793}, "bond_order": 1.17, "relaxed_force_constant_N_per_m": 497, "ligand's_intrinsic_charge_e": -0.07, "ligand's_Bader_charge_e": -0.28, "electronic_energy_to_part_the_unrelaxed_fragments_kJ_per_mol": 385, "their_relaxation_afterwards_kJ_per_mol": {"the rest": -107, "the ligand": -7}}, "ceilings_on_the_rate": {"method": "A rough ceiling, as no path was searched: the equilibrium constant, times the rate at which the two products would rejoin if every collision of hard spheres 5 Å across did so, and at most kT/h. A barrier to rejoining, a change of spin or the need to line up makes the real rate lower, perhaps by powers of ten. It's the forward rate alone, in the high-pressure limit, so a small molecule at a reactor's pressure can be far slower, and a surface far faster. The rates aren't checked against measurements, and an error of 10 kJ/mol changes one 8-fold at 300 °C. The methods share their entropies, whose error can be tenfold too, and isn't in the spread.", "200 °C": {"log10_of_the_rate_per_s": {"ωB97M-V": -6.7, "PBE0-D3(BJ)": -7.7, "r²SCAN-D4": -11.9, "ωB97M(2)": -10.5, "CCSD(T)": -10.2}, "spread_across_methods_in_powers_of_ten": 5.2, "in_ωB97M-V": {"set_by": "the products' parting", "ΔH_kJ_per_mol": 243, "log10_of_the_prefactor_of_exp(−ΔH/RT)_per_s": 20.2}}, "300 °C": {"log10_of_the_rate_per_s": {"ωB97M-V": -2.0, "PBE0-D3(BJ)": -2.8, "r²SCAN-D4": -6.3, "ωB97M(2)": -5.1, "CCSD(T)": -4.9}, "spread_across_methods_in_powers_of_ten": 4.3, "in_ωB97M-V": {"set_by": "the products' parting", "ΔH_kJ_per_mol": 243, "log10_of_the_prefactor_of_exp(−ΔH/RT)_per_s": 20.1}}, "400 °C": {"log10_of_the_rate_per_s": {"ωB97M-V": 1.3, "PBE0-D3(BJ)": 0.6, "r²SCAN-D4": -2.4, "ωB97M(2)": -1.4, "CCSD(T)": -1.2}, "spread_across_methods_in_powers_of_ten": 3.6, "in_ωB97M-V": {"set_by": "the products' parting", "ΔH_kJ_per_mol": 242, "log10_of_the_prefactor_of_exp(−ΔH/RT)_per_s": 20.0}}}, "species": [{"species": "MoF5(OEt)", "name": "ethoxopentafluoromolybdenum", "formula": "C2H5F5MoO", "spin": "singlet", "starts_relaxed": {"by the learned potential": 32, "by DFT, until clearly higher": 3}, "in_PBE0-D3(BJ)": {"bonds_to_the_centre": [{"ligand": "F", "count": 4, "distances_Å": {"Mo–F": 1.834}, "bond_order": 0.78, "relaxed_force_constant_N_per_m": 434, "ligand's_intrinsic_charge_e": -0.43}, {"ligand": "F", "count": 1, "distances_Å": {"Mo–F": 1.853}, "bond_order": 0.74, "relaxed_force_constant_N_per_m": 386, "ligand's_intrinsic_charge_e": -0.46}, {"ligand": "OEt", "count": 1, "distances_Å": {"Mo–O": 1.793}, "bond_order": 1.17, "relaxed_force_constant_N_per_m": 497, "ligand's_intrinsic_charge_e": -0.07}], "angles_degrees": {"F–Mo–F": [84, 87, 88, 92, 94, 173, 179], "F–Mo–O": [85, 92, 94, 96, 169]}, "centre's_charge_e": {"intrinsic": 2.25, "Bader": 3.22}, "dipole_moment_D": 5.18, "highest_filled_level_eV": -10.22, "orbital_gap_eV": 5.67, "zero_point_energy_kJ_per_mol": 217.8, "entropy_at_298_K_J_per_mol_K": 444, "strongest_harmonic_infrared_bands_[cm⁻¹,km/mol]": [[673, 104], [713, 626], [728, 253], [1101, 88], [1130, 194]], "atoms_Å": "Mo 0.000 0.000 0.000; F -0.348 1.735 -0.482; F -1.732 -0.410 -0.436; F 0.234 -1.797 0.317; F 0.637 -0.272 -1.694; F -0.685 0.277 1.699; C 3.070 -0.646 2.313; C 2.281 0.591 1.956; O 1.580 0.397 0.749; H 2.409 -1.502 2.442; H 3.599 -0.471 3.251; H 3.802 -0.878 1.540; H 2.926 1.461 1.811; H 1.529 0.829 2.716"}}, {"species": "MoF5", "name": "molybdenum pentafluoride", "formula": "F5Mo", "spin": "doublet", "⟨S²⟩_in_ωB97M-V": 0.752, "starts_relaxed": {"by the learned potential": 16, "by DFT, until clearly higher": 6}, "in_PBE0-D3(BJ)": {"bonds_to_the_centre": [{"ligand": "F", "count": 2, "distances_Å": {"Mo–F": 1.809}, "bond_order": 0.88, "relaxed_force_constant_N_per_m": 308, "ligand's_intrinsic_charge_e": -0.41}, {"ligand": "F", "count": 2, "distances_Å": {"Mo–F": 1.863}, "bond_order": 0.75, "relaxed_force_constant_N_per_m": 431, "ligand's_intrinsic_charge_e": -0.48}, {"ligand": "F", "count": 1, "distances_Å": {"Mo–F": 1.789}, "bond_order": 0.9, "relaxed_force_constant_N_per_m": 513, "ligand's_intrinsic_charge_e": -0.38}], "angles_degrees": {"F–Mo–F": [89, 90, 91, 111, 124, 178]}, "centre's_charge_e": {"intrinsic": 2.16, "Bader": 2.9}, "centre's_intrinsic_spin_population": 0.84, "dipole_moment_D": 0.72, "highest_filled_level_eV": -8.03, "orbital_gap_eV": 3.21, "zero_point_energy_kJ_per_mol": 29.0, "entropy_at_298_K_J_per_mol_K": 363, "strongest_harmonic_infrared_bands_[cm⁻¹,km/mol]": [[218, 48], [236, 8], [660, 242], [703, 349], [776, 226]], "atoms_Å": "Mo 0.000 0.000 0.000; F -1.335 -0.711 -0.993; F 1.244 -0.888 -1.066; F 0.786 1.570 -0.342; F -1.269 0.837 1.077; F 0.437 -1.081 1.383"}}, {"species": "OEt", "name": "ethoxyl radical", "formula": "C2H5O", "smiles": "CC[O]", "spin": "doublet", "⟨S²⟩_in_ωB97M-V": 0.754}], "notes_on_the_results": {"doubts": ["ωB97M-V's reaction energy is 32 kJ/mol below CCSD(T)'s 293 (both electronic), so the main value is unsure."]}, "run_times": ["search over shapes, conformers and spins, with the learned potential OrbMol-v2, 3 runs (6 to 14 atoms): 18 to 98 s each on 4 vCPUs (AMD EPYC, Intel Xeon).", "PBE0-D3(BJ) relaxations and vibrations, in the DFT code (14 atoms): 417 s on 8 vCPUs (AMD EPYC).", "single points in four functionals, with PBE0's charges and bond orders, in the DFT code (14 atoms): 149 s on 8 vCPUs (AMD EPYC).", "PBE0-D3(BJ) relaxations and vibrations, in the DFT code, 2 runs (6 to 8 atoms): 45 to 1,062 s each on 4 vCPUs (AMD EPYC).", "single points in four functionals, with PBE0's charges and bond orders, in the DFT code, 2 runs (6 to 8 atoms): 31 to 83 s each on 4 vCPUs (AMD EPYC).", "PBE0 single points without and with spin–orbit coupling, in the DFT code, 3 runs (6 to 14 atoms): 19 to 39 s each on 4 vCPUs (AMD EPYC).", "CCSD(T) in a triple-zeta basis, and MP2 in a quadruple-zeta one, in the DFT code (14 atoms): 459 s on 16 vCPUs (AMD EPYC).", "CCSD(T) in a triple-zeta basis, and MP2 in a quadruple-zeta one, in the DFT code, 2 runs (6 to 8 atoms): 27 to 428 s each on 8 vCPUs (AMD EPYC).", "PBE0-D3(BJ) single points of the two unrelaxed fragments, in the DFT code (6 atoms): 17 s on 4 vCPUs (AMD EPYC)."]}